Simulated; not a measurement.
{"formula": "La2MnAlS6", "space_group": "P2_1/c", "property": "magnetic ground state among collinear orders", "method": {"name": "r²SCAN", "program": "dft", "known_error": "On insulators without a U in our tests, it told rightly whether a magnet has a net moment or is an antiferromagnet in 124 of 135, missed measured ordered moments by 0.4 μB on average, and gave an order to 9 of 22 that really have none. Its competing phases and elements may have used one too. Put on one zero, their energies agreed within 0.13 meV per atom in nine of ten, but about one magnetic run in fifty ended in another state."}, "notes": ["The moments are spins alone, and a site's is that within a sphere whose radius is about 0.4 of its atom's shortest bond.", "A label such as S3 counts that element's sites, in the structure's order."], "caution": "Some of these results are doubtful; see the notes after them.", "values": {"magnetic_order": "antiferromagnetic", "kind_of_order_is_decided_in_this_method": true, "net_moment_μB_per_formula_unit": 0.0, "site_moments_μB": {"Mn": [3.66, -3.66], "S3": [0.04, -0.04]}, "list_of_orders": [{"order": "the ground state's order (spins opposed in none of the Mn–Mn pairs at 6.36 Å, half at 6.64 Å and all at 7.22 Å)", "energy_meV_per_magnetic_atom": -4.3}, {"order": "spins opposed in all of the Mn–Mn pairs at 6.36 Å, half at 6.64 Å and all at 7.22 Å", "energy_meV_per_magnetic_atom": -4.0}, {"order": "parallel spins", "energy_meV_per_magnetic_atom": 0}, {"order": "spins opposed in all of the Mn–Mn pairs at 6.36 Å, all at 6.64 Å and none at 7.22 Å", "energy_meV_per_magnetic_atom": 0.2}]}, "structure": {"cell": {"a": 6.356, "b": 7.217, "c": 11.149, "beta": 124.33}, "sites": [["La", "4e", 0.2878, 0.1052, 0.7508], ["Mn", "2a", 0, 0, 0], ["Al", "2d", 0.5, 0, 0.5], ["S", "4e", 0.1478, 0.009, 0.2477], ["S", "4e", 0.2437, 0.6711, 0.0461], ["S", "4e", 0.3554, 0.1803, 0.0462]], "relaxed_in": "r²SCAN", "starting_structure": "a calculated one from the Alexandria database"}, "ground_state": {"method": "r²SCAN", "program": "dft", "energy_above_hull_meV_per_atom": 52}, "notes_on_the_results": {"notes": ["By their coarse meshes of k-points, the list's energies can be several meV off.", "Spins are parallel out to 6.36 Å, and opposed in half of the Mn–Mn pairs at 6.64 Å and in half at 6.67 Å. The spins form alternating (011) layers, 5.7 Å apart. With its spins parallel, the net moment is 4.00 μB per formula unit, which counts the spin outside the spheres too.", "This is the lowest state found from eight collinear starts. The list's distances and energies, per Mn, are from rougher runs with fewer k-points, on the structure relaxed from parallel spins. With the full k-points, and relaxed only where that promised a gain, this state lies 4.1 meV per Mn below parallel spins. Relaxing this order promised next to no gain, so its structure is the one to which the parallel start relaxed. The list leaves out further states, from +1.0 up.", "Without a U, the gap in r²SCAN of a compound with moments on an open d shell can be several times too narrow."]}}